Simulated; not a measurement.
{"formula": "Yb2Ni12P7", "space_group": "P-6", "property": "a calculation that gave no result", "of": "relaxed structure and ground state", "method": {"name": "vdW-DF-cx", "program": "VASP 6.6.1", "in_general": "The crystal is relaxed with density functional theory in VASP, a plane-wave PAW code, using vdW-DF-cx, a nonlocal van der Waals functional, with spin. DFT starts from a learned potential's guess (PET-MAD or PET-OMat) where that lies near the starting structure, and from the starting structure too where the guess goes far. A few collinear magnetic orders are tried wherever a moment survives, and the relaxation keeps the starting symmetry unless such an order lowers it. All this is at 0 K, for perfectly ordered crystals, without zero-point energy, spin–orbit coupling or a Hubbard U. VASP gives the energies, forces and stresses, and our own optimiser moves the atoms and the cell, with the stress corrected for the finite cutoff."}, "notes": ["Its times may leave out other runs that it had begun."], "structure": {"relaxed_in": null, "starting_structure": "a calculated one from the Materials Project", "before_relaxation": {"space_group": "P-6", "cell": {"a": 9.016, "c": 3.658}, "sites": [["Yb", "1a", 0, 0, 0], ["Yb", "1d", "1/3", "2/3", 0.5], ["Ni", "3j", 0.1019, 0.394, 0], ["Ni", "3j", 0.3903, 0.2104, 0], ["Ni", "3k", 0.0469, 0.764, 0.5], ["Ni", "3k", 0.5464, 0.1195, 0.5], ["P", "1e", "2/3", "1/3", 0], ["P", "3j", 0.0746, 0.6274, 0], ["P", "3k", 0.2617, 0.0375, 0.5]]}}, "notes_on_the_results": {"notes": ["The electrons did not reach self-consistency."]}, "run_times": {"this_calculation": ["VASP, vdW-DF-cx single point (21 atoms, 20 k-points, spin-polarised, light settings): 39 min on 32 vCPUs (Intel Xeon).", "The learned potential PET-OMat, finite-difference Hessian to precondition DFT's relaxation (21 atoms): 11 s on 4 vCPUs (AMD EPYC).", "VASP, vdW-DF-cx relaxation, with its SCF unconverged, 2 runs (21 atoms, 128 k-points): 47 to 57 min each on 32 vCPUs.", "VASP, check of an input that wasn't run, unfinished: 2 s on 32 vCPUs (AMD EPYC).", "Together these used 76 vCPU-hours."]}}